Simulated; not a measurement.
{"formula": "V2WMn", "space_group": "P4/mmm", "property": "orbital make-up of the electronic states", "method": {"name": "r²SCAN, with Löwdin's projections of the states", "program": "our DFT code", "known_error": "In our tests on 61 crystals, our DFT code and VASP agreed within 0.05 eV on a centre and 1 point on a share nine times in ten, but another choice of orbitals often changes a share by 10 to 60% of itself, and typically moves a centre by 0.1 eV, or by 0.3 for an early metal's d and 0.7 for a metal's p."}, "notes": ["Our DFT code projects the states on free atoms' orbitals, made orthogonal by Löwdin's method, and our own script averages over energy, so counts and shares are approximate.", "A shell's centre is the mean energy of the middle 80% of its filled states, over all its element's atoms, and its marks are the means around their 10% and 90% points. Its count includes its share of the bonds, so a formally empty shell has one too.", "Energies are from the Fermi level, and states are counted down to −12 eV, or −17 for V 3d and W 5d. A shell may have gaps between its marks, so its centre is a mean and needn't be a level. Weight in a distant band can pull a mark far out, and the centre too.", "Densities of states are of both spins, and are converged to about 5%, except beside narrow peaks and in dips. Those at the Fermi level are averaged over about 0.1 eV, so beside a steep edge they take in its tail.", "The rest of the states lies in shells that aren't named, such as most elements' outer s, or in no orbital, as between the atoms. Most metals' empty p shells aren't projected on, so their neighbours' counts and shares take in part of that weight.", "These states are calculated without spin–orbit coupling, which would split W 5d.", "The remaining notes are on the crystal's structure and ground state.", "r²SCAN can give a metal moments that are too large, or that the real one lacks, and can choose the wrong order."], "values": {"filled_shells": {"V 3d": {"electrons_per_atom": 3.9, "centre_eV": -1.8, "lower_mark_eV": -3.8, "upper_mark_eV": -0.5}, "W 5d": {"electrons_per_atom": 5.1, "centre_eV": -2.4, "lower_mark_eV": -4.2, "upper_mark_eV": -0.8}, "Mn 3d": {"electrons_per_atom": 5.8, "centre_eV": -2.38, "lower_mark_eV": -3.7, "upper_mark_eV": -0.8}}, "states_at_the_fermi_level_per_eV_per_atom": 0.42, "mean_states_per_eV_per_atom_in_ranges_from_the_fermi_level": {"−1.5 to 0 eV": 1.19, "−0.3 to 0 eV": 0.56, "0 to 0.3 eV": 0.38, "0 to 1.5 eV": 0.78}, "shares_at_the_fermi_level_percent": {"V 3d": 43, "Mn 3d": 19, "W 5d": 14, "the rest": 24}, "states_at_the_fermi_level_per_eV_per_atom_of_its_element": {"V 3d": 0.37, "W 5d": 0.24, "Mn 3d": 0.31}}, "structure": {"cell": {"a": 3.031, "c": 6.066}, "sites": [["V", "2g", 0, 0, 0.2534], ["W", "1c", 0.5, 0.5, 0], ["Mn", "1d", 0.5, 0.5, 0.5]], "relaxed_in": "r²SCAN", "starting_structure": "a calculated one from the Alexandria database"}, "ground_state": {"method": "r²SCAN", "program": "our DFT code", "energy_above_hull_meV_per_atom": 49, "magnetic_order": "antiferromagnetic"}, "notes_on_the_results": {"notes": ["Within 1.5 eV of the Fermi level the density of states, per eV and atom and averaged over about 0.1 eV, is highest (1.51) at the lower end of that range. Within 1.5 eV of the Fermi level it is lowest (0.36) at +0.15 eV."]}, "run_times": {"this_property": ["Our DFT code, r²SCAN single point with density of states (8 atoms, 432 k-points, 2,904-point k-mesh for the density of states, spin-polarised): 20 s on 16 vCPUs (AMD EPYC)."]}}